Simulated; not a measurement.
{"formula": "Ca2MgAu7", "space_group": "P-4m2", "property": "Bader charges", "method": {"name": "r²SCAN, with Bader's analysis of the density", "program": "our DFT code", "known_error": "In our tests on over 100 crystals, our DFT code's and VASP's mean charges of an element differed by 0.01 e in the median, and by about 0.3 e at most, in perchlorates, where our DFT code's match a calculation with all the electrons."}, "notes": ["Sites are numbered by element in the order of the structure's list, and are given only where an element's atoms differ by 0.05 e or more.", "A Bader charge is not an oxidation state: in a salt it's usually smaller, and in an alloy it also counts how the atoms share the space.", "Our own script averages the atoms' charges, and gives any maximum of the density on a bond between two like atoms of a non-metal or metalloid to those atoms.", "Electrons between the atoms, as in an electride, count as an atom's unless the density has a maximum there.", "The values leave out spin–orbit coupling."], "structure": {"cell": {"a": 3.972, "c": 13.448}, "sites": [["Ca", "2g", 0, 0.5, 0.2568], ["Mg", "1a", 0, 0, 0], ["Au", "1b", 0.5, 0.5, 0], ["Au", "1c", 0.5, 0.5, 0.5], ["Au", "1d", 0, 0, 0.5], ["Au", "2g", 0, 0.5, 0.6512], ["Au", "2g", 0, 0.5, 0.8516]], "relaxed_in": "r²SCAN", "starting_structure": "a calculated one from the Alexandria database"}, "values": {"mean_charges_e": {"Ca": 1.48, "Mg": 1.61, "Au": -0.65}, "charges_of_unlike_sites_e": {"Au1": -0.92, "Au2": -0.18, "Au3": -0.17, "Au4": -0.65, "Au5": -1.0}, "mean_basin_volumes_Å3": {"Ca": 13.9, "Mg": 6.2, "Au": 25.5}}, "ground_state": {"method": "r²SCAN", "program": "our DFT code", "energy_above_hull_meV_per_atom": 66, "magnetic_order": "none"}, "run_times": {"this_property": ["Our DFT code, r²SCAN single point with Bader charges (10 atoms, 486 k-points): 44 s on 4 vCPUs (AMD EPYC)."]}}